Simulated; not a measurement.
{"formula": "Ti2Rh2Zn3", "space_group": "C2/m", "property": "electric field gradients and quadrupole couplings", "method": {"name": "r²SCAN", "program": "dft", "known_error": "In our tests on 74 crystals, 83 quadrupole couplings of various elements lay typically 10% from the measured ones, and within 25% four times in five, though small ones can be far off."}, "notes": ["The gradients are for atoms at rest. Vzz is the tensor's principal value of largest size. A coupling is the size of eQVzz/h, for the isotope's tabulated quadrupole moment Q (Stone, IAEA, INDC(NDS)-0833, 2021). A site's number counts its element's sites in the structure's order."], "caution": "Some of these results are doubtful; see the notes after them.", "values": {"sites": {"Ti": {"Vzz_1e21_V_per_m2": 3.14, "asymmetry": 0.08, "isotope": "49Ti", "quadrupole_coupling_size_MHz": 18.8, "highest_NQR_line_MHz": 4.02}, "Rh": {"Vzz_1e21_V_per_m2": 5.22, "asymmetry": 0.26}, "Zn1": {"Vzz_1e21_V_per_m2": -2.11, "asymmetry": 0.3, "Vzz_axis": "at 68° to its shortest bond (to Zn)", "isotope": "67Zn", "quadrupole_coupling_size_MHz": 6.22, "highest_NQR_line_MHz": 1.84}, "Zn2": {"Vzz_1e21_V_per_m2": 3.47, "asymmetry": 0.58, "Vzz_axis": "towards a neighbouring Rh", "isotope": "67Zn", "quadrupole_coupling_size_MHz": 10.2, "highest_NQR_line_MHz": 2.9}}}, "structure": {"cell": {"a": 7.591, "b": 4.431, "c": 7.158, "beta": 121.01}, "sites": [["Ti", "4i", 0.2543, 0, 0.8325], ["Rh", "4i", 0.4469, 0, 0.2442], ["Zn", "2a", 0, 0, 0], ["Zn", "4i", 0.1901, 0, 0.4006]], "relaxed_in": "r²SCAN", "starting_structure": "a calculated one from the Alexandria database"}, "ground_state": {"method": "r²SCAN", "program": "dft", "energy_above_hull_meV_per_atom": 70, "magnetic_order": "none"}, "notes_on_the_results": {"notes": ["At Ti and Rh, a coarser mesh of k-points may change the gradient by up to a quarter, or by 0.04 × 10²¹ V/m² where it is small."]}, "run_times": {"this_property": ["r²SCAN single point with electric field gradients, 2 runs (7 atoms): 18 s (2,025 k-points) and 34 s (3,920 k-points) on 16 vCPUs (AMD EPYC)."]}}